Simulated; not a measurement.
{"formula": "BaSe3", "space_group": "P-42_1m", "property": "point defect", "of": {"defect": "Br on Se's site", "site": ["Se", "4e", 0.1917, 0.6917, 0.4848]}, "method": {"name": "HSE06 supercell at one k-point, with the atoms held where r²SCAN+rVV10 left them after a search in PBEsol, and corrected for its size", "program": "VASP 6.6.1, with our DFT code for the band gap and the permittivities, and pydefect 0.10.1 for the correction", "known_error": "Twenty donors' levels were 0.13 eV from measured ones on average, but the eight deeper than 0.1 eV were 0.3 off and the worst 1.2."}, "notes": ["Charges from +1 to −1 were calculated, in a supercell of 48 atoms whose images lie 10.3 Å apart. There, at one mean-value k-point, away from Γ, VASP relaxed eleven defect structures with PBEsol, and then, with r²SCAN+rVV10, the best at each charge that the defect held. A relaxation stops, often at its first step in the second functional, once it is predicted to gain under 4 meV more in the first or 8 meV in the second, and that gain is counted. One that runs out of steps may have up to 50 meV left. The size correction (after Kumagai and Oba) uses a static permittivity of 12.3 to 13.9 by axis. Of two sites it is on the one that is lowest at a charge of +1, by 1.15 eV in PBEsol. Its other charges were started only there, and on another site its levels may differ.", "Only the nearest neighbours are listed, so longer bonds may be left out.", "The remaining notes are on the crystal's structure and ground state.", "The gap in r²SCAN+rVV10 is typically 20 to 30% too narrow, by our tests."], "caution": "The crystal's structure or ground state is in some doubt; see the notes after the results.", "structure": {"cell": {"a": 7.297, "c": 4.233}, "sites": [["Ba", "2a", 0, 0, 0], ["Se", "2c", 0, 0.5, 0.1713], ["Se", "4e", 0.1917, 0.6917, 0.4848]], "relaxed_in": "r²SCAN+rVV10", "starting_structure": "a measured one from the Crystallography Open Database"}, "values": {"host_band_gap_eV": 1.91, "stable_charges": [1, 0, -1], "transition_levels": [{"charges": "+1/0", "above_valence_band_eV": 0.85, "below_conduction_band_eV": 1.07}, {"charges": "0/-1", "above_valence_band_eV": 1.19, "below_conduction_band_eV": 0.72}]}, "ground_state": {"method": "r²SCAN+rVV10", "program": "our DFT code", "energy_above_hull_meV_per_atom": 0, "magnetic_order": "none"}, "notes_on_the_results": {"notes": ["VASP then ran HSE06 on three of the defect's structures and on the perfect cell, with the atoms held. Those are the states that were stable in r²SCAN or might become so, and the hybrid hasn't tested any other charge. The valence-band top is the perfect cell's highest level, moved by r²SCAN's step from its k-point to the true top, and the gap of 1.9 eV is HSE06's by our DFT code.", "As the Fermi level rises through the gap, the defect's charge goes from +1 to 0, then −1. (+1/0) lies 0.85 eV above the valence-band top and 1.07 eV below the conduction-band bottom. (0/−1) lies 1.19 eV above the valence-band top and 0.72 eV below the conduction-band bottom.", "Counting from the valence-band top, the study from r²SCAN+rVV10's energies, in the same gap, has (+1/0) at 0.78 eV; (0/−1) at 1.19 eV.", "At a charge of +1, it has 3 Se at 2.95 to 3.58 Å and 4 Ba at 3.38 to 3.45 Å, where Se had 3 Se at 2.38 to 3.52 Å and 4 Ba at 3.35 to 3.43 Å. At a charge of 0, with one unpaired electron and 54% of the atoms' spin on one Se, it has 6 Se at 3.09 to 3.77 Å and 4 Ba at 3.33 to 3.39 Å, where Se had 6 Se at 2.38 to 3.75 Å and 4 Ba at 3.35 to 3.43 Å. At a charge of −1, it has 4 Ba at 3.20 to 3.42 Å and 7 Se at 3.27 to 3.84 Å, where Se had 7 Se at 2.38 to 3.75 Å and 2 Ba at 3.35 Å, and lies 0.4 Å off the site.", "The remaining notes are on the crystal's structure and ground state.", "Learned potentials relaxed some other structures of this formula and put them higher, and DFT didn't calculate them, so one may still be lower."]}, "run_times": {"this_property": ["Our DFT code, r²SCAN single point, 2 runs (8 atoms): 6 s (48 k-points) and 14 s (160 k-points) on 4 vCPUs (Intel Xeon 6975P-C).", "Our DFT code, r²SCAN single point with band energies, 5 runs (8 atoms): from 6 s (48 k-points, bands at 6 k-points) to 34 s (48 k-points, bands at 47 k-points) on 4 vCPUs, summing to 68 s.", "Our DFT code, HSE06 single point with band energies (8 atoms, 64 k-points, bands at 1 k-point): 53 s on 16 vCPUs (AMD EPYC).", "Our DFT code, r²SCAN DFPT Γ-point phonons, permittivity and Born charges with their ground state (8 atoms, 90 k-points, further k-points of its own for the field's response): 52 s on 16 vCPUs (AMD EPYC).", "pydefect, finite-size charge corrections, 12 runs: 2 to 3 s each on 4 vCPUs (AMD EPYC), summing to 35 s.", "Its runs, timed or not, include those on the perfect crystal, and the semilocal search for the defect's structures."]}}